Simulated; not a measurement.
{"property": "binding energies and charge levels of a defect pair", "host": "α-Al₂O₃", "formula": "Al2O3", "space_group": "R-3c", "defect": "Hf on a site of Al next to a vacancy of O", "symbol": "Hf_Al–v_O", "method": "The defects' values and the gaps are calculated by DFT, and not measured. The main ones are the hybrid HSE06's, with PBE0's and r²SCAN's beside them where those were obtained. The program is the DFT code, a plane-wave PAW code, at 420 eV, with one mean-value k-point in each supercell. In every functional the cell is held at r²SCAN's lattice, and the host's sites and the distances between them are r²SCAN's. At each charge r²SCAN relaxed many starts in the small cell (sites, bonds made or broken, spins and random moves), and the best of those in the main cell. HSE06 then relaxed the best few at the charges that might be stable, with further starts where a carrier might settle on one atom. PBE0, whose gap is wider, relaxed HSE06's lowest states again. Charged cells have Kumagai and Oba's correction (Phys. Rev. B 89, 195205), by our own code, with the static permittivity. Band edges are the perfect crystal's in the same functional, a hybrid's from a coarse mesh plus r²SCAN's change to a fine one, and they aren't shifted to the measured gap. As a check of the size, r²SCAN's lowest structures were relaxed again in the large cell. There is no spin–orbit coupling, dispersion term or vibrational energy. Each run's spin is collinear and fixed. Open shells with no net spin were tried only on dangling bonds in a covalent crystal, or where some moments had turned over by themselves. Holes on separate anions were mostly tried only with parallel spins, so their net spin is undecided.", "known_error": "Against 60 measured levels of pairs, most of them in Si and none a deep one in an oxide, this method's HSE06 missed by 0.09 eV on average and by at most 0.42, so close levels or spins may be in the wrong order, and 14 of the 60 came out metastable or at or beyond a band's edge. Against 18 measured binding energies HSE06 missed by 0.21 eV on average and by at most 0.74, nearly always binding too strongly. Other functionals' values weren't checked against measurements. Levels in wide-gap oxides and nitrides are probably less sure, since they move with the share of exact exchange. The large cell moved about 95% of r²SCAN's levels and bindings by 0.09 eV or less, though it tends to move a layered host's further. Searching 61 defects again, with three times the random moves, found a lower state in HSE06 for 5 of them, by 0.2 to 0.5 eV, and at 7 of 183 stable charges.", "definitions": "The two parts are nearest neighbours of their kinds of site, and an interstitial lies beside its partner or on an atom beside it. A binding energy is the separate parts' energy less the pair's, so it's positive where they attract. At a fixed charge the parts share it in the cheapest way that their counted states allow, which may leave a hole (h⁺) or an electron (e⁻) to the crystal. At a given Fermi level each has its own stable charge, and electrons come and go at that level. A neutral defect is the lowest of its neutral state and its charged ones with their carriers given to the crystal, at the band's edge or self-trapped. Each charge has the lowest sites, shape and spin that were found for it, so a level may join states on unlike sites. Levels are thermodynamic. Stable charges, structures and unlabelled values are HSE06's. A level at or just beyond an edge is of a localised state, and may lie inside the real gap, above all where HSE06's is too narrow. Another functional's values are for the same charges, from its own valence band, and may lie outside its own gap. They're left out where no such state was obtained in it, or its lowest isn't counted. A state isn't counted if a carrier has over 30% of its weight spread on the far half of the atoms, so shallow, hydrogen-like levels are missing, and such a donor or acceptor shows as charged across the gap. Nor is one in which the host breaks down at an extreme charge, by joining its anions with more holes than the parts bring or by further atoms leaving their sites, though most that have a milder charge's shape do count, as do most pairs with v_O at +2. Such states weren't searched in full. A state's energy is its cell's less the perfect cell's, with its electrons exchanged at the valence band's top and no reservoir for its atoms. Its nearest atoms are in Å from its middle. An atom's moment is the spin in its share of the cell, which can be a neighbour's dangling bond's. A small v is a vacancy.", "notes_with_values_in_HSE06_unless_they_name_another_method": ["Some of these results are doubtful; see the notes after them."], "band_gap_eV": {"HSE06": 8.11, "PBE0": 8.86, "r2SCAN": 7.14}, "binding_energies": {"at_fixed_charge": [{"reaction": "Hf_Al(+1) + v_O(+2) → Hf_Al–v_O(+3)", "binding_eV": {"HSE06": -1.1, "PBE0": -1.1, "r2SCAN": -1.06, "r2SCAN_in_the_large_cell": -1.06}}, {"reaction": "Hf_Al(+1) + v_O(+1) → Hf_Al–v_O(+2)", "binding_eV": {"HSE06": -0.2, "PBE0": -0.2, "r2SCAN": -0.15, "r2SCAN_in_the_large_cell": -0.15}}, {"reaction": "Hf_Al(+1) + v_O(0) → Hf_Al–v_O(+1)", "binding_eV": {"HSE06": 0.53, "PBE0": 0.53, "r2SCAN": 0.58, "r2SCAN_in_the_large_cell": 0.58}}, {"reaction": "Hf_Al(0) + v_O(0) → Hf_Al–v_O(0)", "binding_eV": {"HSE06": 1.85, "PBE0": 1.85, "r2SCAN": 1.9, "r2SCAN_in_the_large_cell": 1.89}}, {"reaction": "Hf_Al(-1) + v_O(0) → Hf_Al–v_O(-1)", "binding_eV": {"HSE06": 2.72, "PBE0": 2.72, "r2SCAN": 2.88, "r2SCAN_in_the_large_cell": 2.85}}, {"reaction": "Hf_Al(-1) + v_O(-1) → Hf_Al–v_O(-2)", "binding_eV": {"HSE06": 3.34, "PBE0": 3.34, "r2SCAN": 3.36, "r2SCAN_in_the_large_cell": 3.35}}, {"reaction": "Hf_Al(-1) + v_O(-2) → Hf_Al–v_O(-3)", "binding_eV": {"HSE06": 3.47, "PBE0": 3.47, "r2SCAN": 3.51, "r2SCAN_in_the_large_cell": 3.51}}], "by_fermi_level_in_HSE06": [{"fermi_level": "the valence band's top", "reaction": "Hf_Al(+1) + v_O(+2) → Hf_Al–v_O(+3)", "binding_eV": {"HSE06": -1.1}}, {"fermi_level": "mid-gap", "reaction": "Hf_Al(+1) + v_O(+1) + e⁻ → Hf_Al–v_O(+1)", "binding_eV": {"HSE06": 0.53}}, {"fermi_level": "the conduction band's bottom", "reaction": "Hf_Al(-2) + v_O(-2) → Hf_Al–v_O(-3) + e⁻", "binding_eV": {"HSE06": 3.34}}], "between_neutral_defects_in_HSE06": {"binding_eV": {"HSE06": 1.85}, "with_their_carriers_in_the_crystal": []}, "further_apart_in_r2SCAN": {"charge": 3, "about": "Some pairings beyond nearest neighbours, on the nearest pair's kinds of site, each relaxed once at its spin, with no search. A negative energy means that it's bound more strongly.", "pairings": [{"sites_apart_Å": 3.22, "energy_above_the_nearest_pair_eV": {"r2SCAN": -0.35}}, {"sites_apart_Å": 3.43, "energy_above_the_nearest_pair_eV": {"r2SCAN": -0.36}}, {"sites_apart_Å": 3.56, "energy_above_the_nearest_pair_eV": {"r2SCAN": -0.36}}, {"sites_apart_Å": 3.86, "energy_above_the_nearest_pair_eV": {"r2SCAN": -0.37}}, {"sites_apart_Å": 4.16, "energy_above_the_nearest_pair_eV": {"r2SCAN": -0.53}}, {"sites_apart_Å": 4.33, "energy_above_the_nearest_pair_eV": {"r2SCAN": -0.53}}]}}, "stable_charges_in_HSE06": [3, 2, 1, 0, -1, -2, -3], "charge_transition_levels": [{"transition": "(+3/+2)", "above_valence_band_eV": {"HSE06": 2.57, "PBE0": 2.95, "r2SCAN": 1.69, "r2SCAN_in_the_large_cell": 1.7}, "below_conduction_band_in_HSE06_eV": 5.54}, {"transition": "(+2/+1)", "above_valence_band_eV": {"HSE06": 3.32, "PBE0": 3.7, "r2SCAN": 2.58, "r2SCAN_in_the_large_cell": 2.59}, "below_conduction_band_in_HSE06_eV": 4.79}, {"transition": "(+1/0)", "above_valence_band_eV": {"HSE06": 5.46, "PBE0": 5.84, "r2SCAN": 4.63, "r2SCAN_in_the_large_cell": 4.63}, "below_conduction_band_in_HSE06_eV": 2.65}, {"transition": "(0/-1)", "above_valence_band_eV": {"HSE06": 6.56, "PBE0": 6.95, "r2SCAN": 5.75, "r2SCAN_in_the_large_cell": 5.75}, "below_conduction_band_in_HSE06_eV": 1.54}, {"transition": "(-1/-2)", "above_valence_band_eV": {"HSE06": 7.29, "PBE0": 7.67, "r2SCAN": 6.62, "r2SCAN_in_the_large_cell": 6.61}, "below_conduction_band_in_HSE06_eV": 0.82}, {"transition": "(-2/-3)", "above_valence_band_eV": {"HSE06": 7.73, "PBE0": 8.12, "r2SCAN": 7.06, "r2SCAN_in_the_large_cell": 7.05}, "below_conduction_band_in_HSE06_eV": 0.37}], "parts_alone": {"Hf_Al": {"stable_charges_in_HSE06": [1, 0, -1, -2], "charge_transition_levels": [{"transition": "(+1/0)", "above_valence_band_eV": {"HSE06": 6.77, "PBE0": 7.17, "r2SCAN": 5.95, "r2SCAN_in_the_large_cell": 5.94}, "below_conduction_band_in_HSE06_eV": 1.33}, {"transition": "(0/-1)", "above_valence_band_eV": {"HSE06": 7.43, "PBE0": 7.82, "r2SCAN": 6.73, "r2SCAN_in_the_large_cell": 6.71}, "below_conduction_band_in_HSE06_eV": 0.67}, {"transition": "(-1/-2)", "above_valence_band_eV": {"HSE06": 7.98, "PBE0": 8.37, "r2SCAN": 7.19, "r2SCAN_in_the_large_cell": 7.16}, "below_conduction_band_in_HSE06_eV": 0.13}]}, "v_O": {"stable_charges_in_HSE06": [2, 1, 0, -2], "charge_transition_levels": [{"transition": "(+2/+1)", "above_valence_band_eV": {"HSE06": 3.46, "PBE0": 3.85, "r2SCAN": 2.6, "r2SCAN_in_the_large_cell": 2.61}, "below_conduction_band_in_HSE06_eV": 4.64}, {"transition": "(+1/0)", "above_valence_band_eV": {"HSE06": 4.05, "PBE0": 4.43, "r2SCAN": 3.31, "r2SCAN_in_the_large_cell": 3.31}, "below_conduction_band_in_HSE06_eV": 4.05}, {"transition": "(0/-2)", "above_valence_band_eV": {"HSE06": 7.89, "PBE0": 8.27, "r2SCAN": 7.15, "r2SCAN_in_the_large_cell": 7.16}, "below_conduction_band_in_HSE06_eV": 0.22}], "levels_of_metastable_charges_between": [{"transition": "(0/-1)", "above_valence_band_eV": {"HSE06": 7.91, "PBE0": 8.3, "r2SCAN": 7.1, "r2SCAN_in_the_large_cell": 7.11}, "below_conduction_band_in_HSE06_eV": 0.19}, {"transition": "(-1/-2)", "above_valence_band_eV": {"HSE06": 7.86, "PBE0": 8.25, "r2SCAN": 7.21, "r2SCAN_in_the_large_cell": 7.21}, "below_conduction_band_in_HSE06_eV": 0.25}]}}, "states": [{"method": "HSE06", "charge": 3, "stable_for_fermi_levels_eV": [0.0, 2.57], "net_spin_μB": 0, "structure": "One Hf lies on a 6-fold site of Al, with 5 O at 1.89 to 2.11 Å. A 4-fold site of O is empty, 2.23 Å from the Hf.", "energy_eV": {"HSE06": -14621.671}, "of_which_Kumagai_Oba_correction_eV": 2.008, "nearest_atoms": ["Hf 0.41 0.68 -0.79", "O 1.34 2.19 -1.44", "O -1.48 0.63 -1.35", "O 1.12 -1.08 -1.37", "O 1.71 0.55 0.82", "O -0.45 1.72 0.83", "Al -2.32 -0.81 1.79", "Al 0.37 0.70 2.29", "Al 0.44 -2.49 -0.21", "O -1.34 0.44 2.91"], "next_state_found": {"method": "HSE06", "higher_by_eV": {"HSE06": 0.06}, "net_spin_μB": 0, "structure": "One O lies between the sites, with 3 Al at 1.82 to 2.20 Å, 1 Hf at 2.16 Å and 1 O at 2.38 Å. One Hf lies on a 6-fold site of Al, with 6 O at 1.97 to 2.16 Å. A 4-fold site of O is empty, 1.08 Å from the O and 3.08 Å from the Hf. A 4-fold site of O is empty, 1.48 Å from the O and 1.77 Å from the Hf. The two empty sites are 2.53 Å apart. Those two atoms are 2.16 Å apart."}}, {"method": "HSE06", "charge": 2, "stable_for_fermi_levels_eV": [2.57, 3.32], "net_spin_μB": 1, "structure": "One Hf lies on a 6-fold site of Al, with 5 O at 1.97 to 2.15 Å. A 4-fold site of O is empty, 1.70 Å from the Hf. Its largest moments, in μB, are 0.30 on Hf and 0.19 on Al.", "energy_eV": {"HSE06": -14619.104}, "of_which_Kumagai_Oba_correction_eV": 1.008, "nearest_atoms": ["Hf 0.35 -0.70 -0.33", "O 2.18 -0.90 0.36", "O -0.60 -2.29 0.36", "Al -2.15 0.59 1.27", "Al 0.40 2.05 1.72", "O 1.08 0.56 -1.86", "O -1.12 -0.80 -1.84", "O 1.13 -2.02 -1.83", "Al 0.41 2.13 -1.10", "O 1.76 1.90 0.31", "O -0.34 3.17 0.33", "O -1.27 1.83 2.47"], "next_state_found": {"method": "HSE06", "higher_by_eV": {"HSE06": 0.19}, "net_spin_μB": 1, "structure": "One Hf lies on a 6-fold site of Al, with 5 O at 1.94 to 2.11 Å. A 4-fold site of O is empty, 2.07 Å from the Hf. Its largest moments, in μB, are 0.19 on Hf, 0.19 on Al, 0.17 on Al and 0.11 on Al."}}, {"method": "HSE06", "charge": 1, "stable_for_fermi_levels_eV": [3.32, 5.46], "net_spin_μB": 0, "structure": "One Hf lies on a 6-fold site of Al, with 5 O at 1.99 to 2.26 Å. A 4-fold site of O is empty, 1.62 Å from the Hf.", "energy_eV": {"HSE06": -14615.784}, "of_which_Kumagai_Oba_correction_eV": 0.341, "nearest_atoms": ["Hf 0.42 -0.62 0.31", "Al 0.47 2.02 -1.16", "Al -1.89 0.65 -1.63", "O -0.30 -2.35 -0.34", "O 2.30 -0.66 -0.34", "Al -1.98 0.69 1.06", "O -1.00 -0.70 1.87", "O 1.27 0.54 1.87", "O 1.21 -2.03 1.88", "O -2.57 -0.63 -0.29", "O -2.61 1.89 -0.30"]}, {"method": "HSE06", "charge": 0, "stable_for_fermi_levels_eV": [5.46, 6.56], "net_spin_μB": 1, "structure": "One Hf lies 0.35 Å from a 6-fold site of Al, with 5 O at 2.02 to 2.34 Å. A 4-fold site of O is empty, 1.52 Å from the Hf. Its largest moments, in μB, are 0.51 on Hf, 0.14 on Al and 0.10 on Al.", "energy_eV": {"HSE06": -14610.328}, "of_which_Kumagai_Oba_correction_eV": 0, "nearest_atoms": ["Hf 0.37 -0.58 0.31", "Al 0.54 1.92 -1.15", "Al -1.81 0.63 -1.60", "O -0.26 -2.39 -0.35", "Al -1.91 0.63 1.06", "O 2.34 -0.64 -0.37", "O 1.30 0.52 1.86", "O -0.99 -0.76 1.96", "O 1.26 -2.07 1.89", "O -2.57 -0.70 -0.31", "O -2.58 1.86 -0.29"]}, {"method": "HSE06", "charge": -1, "stable_for_fermi_levels_eV": [6.56, 7.29], "net_spin_μB": 2, "structure": "One Hf lies 0.40 Å from a 6-fold site of Al, with 5 O at 2.09 to 2.40 Å and 1 Al at 2.65 Å. A 4-fold site of O is empty, 1.46 Å from the Hf. Its largest moments, in μB, are 0.94 on Hf, 0.20 on Al, 0.19 on Al and 0.10 on Al.", "energy_eV": {"HSE06": -14603.764}, "of_which_Kumagai_Oba_correction_eV": 0.005, "nearest_atoms": ["Hf 0.36 -0.56 0.30", "Al 0.52 1.86 -1.06", "Al -1.74 0.54 -1.56", "Al -1.88 0.62 1.06", "O -0.27 -2.44 -0.36", "O 2.36 -0.66 -0.36", "O -0.98 -0.79 1.97", "O 1.34 0.51 1.93", "O 1.28 -2.10 1.90", "O -2.58 1.85 -0.27"], "next_state_found": {"method": "HSE06", "higher_by_eV": {"HSE06": 0.06}, "net_spin_μB": 0, "structure": "One Hf lies 0.42 Å from a 6-fold site of Al, with 5 O at 2.06 to 2.42 Å and 1 Al at 2.60 Å. A 4-fold site of O is empty, 1.44 Å from the Hf."}}, {"method": "HSE06", "charge": -2, "stable_for_fermi_levels_eV": [7.29, 7.73], "net_spin_μB": 1, "structure": "One Hf lies 0.41 Å from a 6-fold site of Al, with 5 O at 2.10 to 2.33 Å and 3 Al at 2.58 to 2.63 Å. A 4-fold site of O is empty, 1.56 Å from the Hf. Of the host's other atoms, these have drawn apart: O–Al from 1.97 to 2.64 Å. Its largest moments, in μB, are 0.43 on Hf and 0.16 on Al.", "energy_eV": {"HSE06": -14596.478}, "of_which_Kumagai_Oba_correction_eV": 0.353, "nearest_atoms": ["Hf 0.58 0.02 -0.52", "Al -1.32 -1.01 0.97", "Al -1.59 1.42 -0.31", "Al 0.82 -0.10 2.05", "O 1.74 1.38 0.59", "O -0.12 1.52 -1.80", "O 0.10 -1.65 -1.72", "O 1.76 -1.48 0.52", "O 2.60 0.13 -1.67"], "next_state_found": {"method": "HSE06", "higher_by_eV": {"HSE06": 0.07}, "net_spin_μB": 1, "structure": "One Hf lies 0.45 Å from a 6-fold site of Al, with 5 O at 2.12 to 2.46 Å and 2 Al at 2.57 to 2.68 Å. A 4-fold site of O is empty, 1.41 Å from the Hf. Its largest moments, in μB, are 0.45 on Hf and 0.11 on Al."}}, {"method": "HSE06", "charge": -3, "stable_for_fermi_levels_eV": [7.73, 8.11], "net_spin_μB": 0, "structure": "One Hf lies 0.41 Å from a 6-fold site of Al, with 5 O at 2.10 to 2.34 Å and 3 Al at 2.51 to 2.57 Å. A 4-fold site of O is empty, 1.56 Å from the Hf. Of the host's other atoms, these have drawn together: Al–Al from 3.22 to 2.66 Å. Of the host's other atoms, these have drawn apart: O–Al from 1.97 to 2.80 Å and O–Al from 1.97 to 2.58 Å.", "energy_eV": {"HSE06": -14588.744}, "of_which_Kumagai_Oba_correction_eV": 1.028, "nearest_atoms": ["Hf 0.59 0.02 -0.52", "Al -1.30 -1.04 0.76", "Al -1.54 1.43 -0.21", "Al 0.74 -0.09 2.04", "O -0.11 1.52 -1.82", "O 1.78 1.40 0.58", "O 0.15 -1.68 -1.78", "O 1.78 -1.48 0.48", "O 2.62 0.13 -1.68"], "next_state_found": {"method": "HSE06", "higher_by_eV": {"HSE06": 0.08}, "net_spin_μB": 0, "structure": "One Hf lies 0.39 Å from a 6-fold site of Al, with 5 O at 2.09 to 2.30 Å and 4 Al at 2.55 to 2.64 Å. A 4-fold site of O is empty, 1.58 Å from the Hf. Of the host's other atoms, these have drawn together: Al–Al from 3.22 to 2.61 Å and Al–Al from 3.85 to 2.54 Å. Of the host's other atoms, these have drawn apart: O–Al from 1.97 to 2.76 Å, Al–O from 1.97 to 2.86 Å, Al–O from 1.97 to 2.91 Å, O–Al from 1.97 to 2.82 Å and O–Al from 1.86 to 2.42 Å."}}, {"method": "HSE06", "charge": -4, "stable_for_fermi_levels_eV": null, "net_spin_μB": 1, "structure": "One Hf lies 0.43 Å from a 6-fold site of Al, with 5 O at 2.17 to 2.34 Å and 4 Al at 2.49 to 2.62 Å. A 4-fold site of O is empty, 1.54 Å from the Hf. Of the host's other atoms, these have drawn together: Al–Al from 3.22 to 2.57 Å and Al–Al from 3.85 to 2.57 Å. Of the host's other atoms, these have drawn apart: O–Al from 1.97 to 2.60 Å, Al–O from 1.97 to 2.83 Å, Al–O from 1.97 to 2.86 Å, O–Al from 1.97 to 2.86 Å and O–Al from 1.97 to 2.57 Å, and 1 more pairs. Its largest moments, in μB, are 0.48 on Hf and 0.12 on Al.", "energy_eV": {"HSE06": -14580.18}, "of_which_Kumagai_Oba_correction_eV": 1.967}, {"method": "HSE06", "charge": -5, "stable_for_fermi_levels_eV": null, "net_spin_μB": 0, "structure": "One Hf lies 0.39 Å from a 6-fold site of Al, with 5 O at 2.14 to 2.31 Å and 5 Al at 2.55 to 2.68 Å. A 4-fold site of O is empty, 1.62 Å from the Hf. Of the host's other atoms, these have drawn together: Al–Al from 3.22 to 2.64 Å and Al–Al from 3.85 to 2.54 Å. Of the host's other atoms, these have drawn apart: Al–O from 1.97 to 2.81 Å, O–Al from 1.97 to 2.66 Å, O–Al from 1.97 to 2.68 Å, Al–O from 1.97 to 2.68 Å and Al–O from 1.97 to 2.89 Å, and 1 more pairs.", "energy_eV": {"HSE06": -14571.724}, "of_which_Kumagai_Oba_correction_eV": 3.013}], "search": {"charges_tried": [-5, -4, -3, -2, -1, 0, 1, 2, 3], "r2SCAN_relaxations_in_the_small_cell": 467, "r2SCAN_relaxations_in_the_main_cell": 52, "HSE06_relaxations": 23}, "host_crystal": {"lattice": "relaxed in r²SCAN", "primitive_cell_Å": ["-4.7587 0.0000 0.0000", "2.3794 -4.1212 0.0000", "-2.3794 1.3737 4.3315"], "atoms_Å": ["Al -4.7587 0.0000 1.9243", "Al 0.0000 -2.7474 2.4072", "Al -2.3794 -1.3737 0.2415", "Al -2.3794 -1.3737 4.0901", "O -3.3008 0.0000 3.2487", "O -1.4579 -2.7474 1.0829", "O -3.1083 -2.8586 3.2487", "O -1.6504 0.1112 1.0829", "O -0.7289 -1.2626 3.2487", "O -4.0298 -1.4849 1.0829"], "static_permittivity_in_r2SCAN_xx_yy_zz": [9.3, 9.3, 11.3], "supercells": {"small": {"atoms": 80, "nearest_image_Å": 9.5}, "main": {"atoms": 190, "nearest_image_Å": 12.7, "matrix": [[-2, -3, -1], [0, 2, -1], [3, 0, -1]], "k_point": [0.23, -0.23, -0.25]}, "large": {"atoms": 380, "nearest_image_Å": 16.1}}}, "notes_on_the_results": {"notes_with_values_in_HSE06_unless_they_name_another_method": ["Hf_Al–v_O(-1) has another spin within 0.1 eV, so its spin is undecided.", "Hf_Al(-2) has more electrons than such parts usually hold, near the conduction band, so some may be the host's own.", "Hf_Al(-3) has a state in which atoms of the host have left their sites to take the further electrons, which isn't counted. It would lie under the more positive charges for a Fermi level above 7.97 eV.", "v_O(-4) has a state in which atoms of the host have left their sites to take the further electrons, which isn't counted. It would lie under the more positive charges for a Fermi level above 8.07 eV."]}, "run_times": ["search of many r²SCAN relaxations, four at a time, in the small cell, 14 runs (79 to 80 atoms): 427 to 1,166 s each on 16 vCPUs (AMD EPYC, Intel Xeon).", "r²SCAN relaxation, in the main cell, 59 runs: 32 to 255 s each on 8 vCPUs (AMD EPYC, Intel Xeon).", "HSE06 band edges, in the primitive cell (10 atoms): 9 s on 32 vCPUs (AMD EPYC).", "r²SCAN band edges, in the primitive cell, 2 runs (10 atoms): 8 to 29 s each on 32 vCPUs (AMD EPYC).", "HSE06 relaxation, in the main cell, 24 runs: 5 to 12 s each on one H100.", "r²SCAN relaxation, in the large cell: 32 s on 32 vCPUs (AMD EPYC).", "r²SCAN relaxation, in the large cell, 7 runs: 5 to 9 s each on one H100.", "PBE0 relaxation, in the main cell, 8 runs: 5 to 8 s each on one H100.", "PBE0 band edges, in the primitive cell (10 atoms): 10 s on 32 vCPUs (AMD EPYC)."]}